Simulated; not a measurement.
{"formula": "LaRhZnSi2", "space_group": "I-4m2", "property": "electric field gradients and quadrupole couplings", "method": {"name": "r²SCAN", "program": "dft", "known_error": "In our tests on 74 crystals, 83 quadrupole couplings of various elements lay typically 10% from the measured ones, and within 25% four times in five, though small ones can be far off."}, "notes": ["The gradients are for atoms at rest. Vzz is the tensor's principal value of largest size. A coupling is the size of eQVzz/h, for the isotope's tabulated quadrupole moment Q (Stone, IAEA, INDC(NDS)-0833, 2021)."], "caution": "Some of these results are doubtful; see the notes after them.", "structure": {"cell": {"a": 4.159, "c": 10.31}, "sites": [["La", "2a", 0, 0, 0], ["Rh", "2c", 0, 0.5, 0.25], ["Zn", "2d", 0, 0.5, 0.75], ["Si", "4e", 0, 0, 0.3797]], "relaxed_in": "r²SCAN", "starting_structure": "a calculated one, made by putting other elements into a structure from the Materials Project or the Crystallography Open Database and relaxing it with the learned potential PET-OMat"}, "values": {"sites": {"La": {"Vzz_1e21_V_per_m2": 1.06, "asymmetry": 0.0, "Vzz_axis": "along c", "isotope": "139La", "quadrupole_coupling_size_MHz": 5.29, "highest_NQR_line_MHz": 1.13}, "Rh": {"Vzz_1e21_V_per_m2": -2.69, "asymmetry": 0.0}, "Zn": {"Vzz_1e21_V_per_m2": -0.71, "asymmetry": 0.0, "isotope": "67Zn", "quadrupole_coupling_size_MHz": 2.11, "highest_NQR_line_MHz": 0.633}, "Si": {"Vzz_1e21_V_per_m2": 1.97, "asymmetry": 0.85}}}, "ground_state": {"method": "r²SCAN", "program": "dft", "energy_above_hull_meV_per_atom": 34, "magnetic_order": "none"}, "notes_on_the_results": {"notes": ["At Rh, Zn and Si, a coarser mesh of k-points may change the gradient by up to a quarter, or by 0.04 × 10²¹ V/m² where it is small.", "Where the asymmetry is near 1, Vzz's sign and axis say little."]}, "run_times": {"this_property": ["r²SCAN single point with electric field gradients, 2 runs (5 atoms): 24 s (2,025 k-points) and 47 s (4,608 k-points) on 4 vCPUs (AMD EPYC)."]}}